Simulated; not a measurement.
{"formula": "LaGaTiO5", "space_group": "C2/c", "property": "band gap", "method": {"name": "HSE06, without phonons or spin–orbit coupling, but for the values that name the coupling", "program": "dft"}, "notes": ["HSE06's band edges were sought on its k-mesh, at points where the ground state's bands lie at or near their edges, and where its own levels pointed to a narrower gap. So a place that symmetry doesn't fix is usually taken from those bands, and is only rough.", "Coordinates of k are in the reciprocal axes of the conventional cell."], "structure": {"cell": {"a": 6.709, "b": 9.115, "c": 7.216, "beta": 112.3}, "sites": [["La", "4e", 0, 0.3304, 0.25], ["Ga", "4e", 0, 0.6842, 0.25], ["Ti", "4a", 0, 0, 0], ["O", "4e", 0, 0.0655, 0.25], ["O", "8f", 0.1034, 0.2029, 0.5965], ["O", "8f", 0.1937, 0.4435, 0.9256]], "relaxed_in": "r²SCAN", "starting_structure": "a calculated one from the Alexandria database"}, "values": {"band_gap_eV": 4.55, "gap_type": "indirect", "valence_top_at": "near k = (0.3, 0.02, −0.23)", "conduction_bottom_at": "Γ", "least_direct_gap_eV": 4.63, "least_direct_gap_at": "near k = (0, 0.1, 0)", "band_gap_with_spin_orbit_eV": 4.55}, "ground_state": {"method": "r²SCAN", "program": "dft", "energy_above_hull_meV_per_atom": 30, "band_gap_eV": 3.35, "magnetic_order": "none"}, "notes_on_the_results": {"notes": ["At their nearest, the two edges' k-points lie 0.30 Å⁻¹ apart.", "Spin–orbit coupling doesn't change the gap in r²SCAN on this structure, and so is taken not to change HSE06's."], "on_the_method": {"known_error": "In our tests on 35 oxides of early transition metals to which it gave over 4 eV, HSE06's gap was always wider than the measured one, mostly an edge of absorption, by 1.0 eV on average."}}, "run_times": {"this_property": ["HSE06 single point with band energies (16 atoms, 24 k-points, bands at 4 k-points): 20 s on 16 vCPUs (AMD EPYC).", "r²SCAN+SOC single point with band energies (16 atoms, 48 k-points, with a search for the band edges over many further k-points): 14 s on 16 vCPUs (AMD EPYC).", "Together these used 9.1 vCPU-minutes.", "Of these, the runs added for a study of the band edges with spin–orbit coupling (methods run: r²SCAN+SOC) used 3.7 vCPU-minutes.", "A calculation may also rest on runs that weren't added for it."]}}